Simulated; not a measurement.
{"formula": "Ca2TiVO6", "space_group": "P2_1/m", "property": "magnetic ground state among collinear orders", "method": {"name": "r²SCAN+U (U = 1.4 eV on Ti and 1 eV on V)", "program": "dft", "known_error": "On oxides and halides with a U in our tests, it told rightly whether a magnet has a net moment or is an antiferromagnet in 158 of 184, missed measured ordered moments by 0.3 μB on average, and gave an order to 10 of 11 that really have none. Its competing phases and elements may have used one too. Put on one zero, their energies agreed within 0.13 meV per atom in nine of ten, but about one magnetic run in fifty ended in another state."}, "notes": ["The moments are spins alone, and a site's is that within a sphere whose radius is about 0.4 of its atom's shortest bond.", "A U can give moments to a compound with one d electron that really has none, as it does the metal SrVO₃, and VO₂, whose ions really pair."], "caution": "Some of these results are doubtful; see the notes after them.", "structure": {"cell": {"a": 5.316, "b": 7.618, "c": 5.424, "beta": 90.95}, "sites": [["Ca", "2e", 0.0092, 0.25, 0.5408], ["Ca", "2e", 0.4949, 0.25, 0.0423], ["Ti", "2a", 0, 0, 0], ["V", "2d", 0.5, 0, 0.5], ["O", "2e", 0.5736, 0.25, 0.4828], ["O", "2e", 0.9264, 0.25, 0.9787], ["O", "4f", 0.2167, 0.04, 0.2948], ["O", "4f", 0.2884, 0.0372, 0.7915]], "relaxed_in": "r²SCAN+U (U = 1.4 eV on Ti and 1 eV on V)", "starting_structure": "a calculated one from the Open Quantum Materials Database"}, "values": {"magnetic_order": "antiferromagnetic", "kind_of_order_is_decided_in_this_method": true, "net_moment_μB_per_formula_unit": 0.0, "site_moments_μB": {"V": [0.76, -0.76]}, "list_of_orders": [{"order": "spins opposed in all of the V–V pairs at 3.79 Å, all at 5.33 Å and none at 5.43 Å", "energy_meV_per_magnetic_atom": -6.9}, {"order": "spins opposed in all of the V–V pairs at 3.79 Å, none at 5.33 Å and all at 5.43 Å", "energy_meV_per_magnetic_atom": -6.8}, {"order": "the ground state's order (spins opposed in all of the V–V pairs at 3.79 Å, none at 5.33 Å and none at 5.43 Å)", "energy_meV_per_magnetic_atom": -6.5}, {"order": "spins opposed in all of the V–V pairs at 3.79 Å, all at 5.33 Å and all at 5.43 Å", "energy_meV_per_magnetic_atom": -4.8}, {"order": "parallel spins", "energy_meV_per_magnetic_atom": 0}]}, "ground_state": {"method": "r²SCAN+U", "program": "dft", "energy_above_hull_meV_per_atom": 10}, "notes_on_the_results": {"notes": ["By their coarse meshes of k-points, the list's energies can be several meV off.", "Spins are opposed in all of the V–V pairs at 3.81 Å and in none at 5.32 Å. The spins form alternating (010) layers, 3.8 Å apart. The pairs that O bridges at over 140° are V–O–V at 3.81 Å (156°), all opposed.", "This is the lowest state found from 13 collinear starts. The list's distances and energies, per V, are from rougher runs with fewer k-points, on the structure relaxed from parallel spins. With the two compared states relaxed and with the full k-points, this state lies 9.6 meV per V below parallel spins. The order that is lowest in the list has no final run to set against this one, so the pattern of the opposed spins is in doubt. The list leaves out further states, from −3.5 up.", "The electrons with a U may settle in several states, and this is the lowest that a search found in this cell."]}}